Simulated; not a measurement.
{"formula": "MgSnN2", "space_group": "I-42d", "property": "point defect", "of": {"defect": "Mg on Sn's site"}, "method": {"name": "HSE06 supercell at one k-point, with the atoms held where r²SCAN left them after a search in PBEsol, and corrected for its size", "program": "VASP 6.6.1, with our DFT code for the band gap and the permittivities, and pydefect 0.10.1 for the correction", "known_error": "This sort of defect wasn't checked systematically, but donors' levels deeper than 0.1 eV were 0.3 eV from measured ones on average, and anion vacancies' 0.5 eV; it binds localised holes less deeply than our study in r²SCAN, by up to 2 eV in the widest gaps."}, "notes": ["Charges from 0 to −2 were calculated, in a supercell of 64 atoms whose images lie 9.7 Å apart. There, at one mean-value k-point, away from Γ, VASP relaxed twelve defect structures with PBEsol, and then, with r²SCAN, the best at each charge that the defect held. A relaxation stops, often at its first step in the second functional, once it is predicted to gain under 4 meV more in the first or 8 meV in the second, and that gain is counted. One that runs out of steps may have up to 50 meV left. The size correction (after Kumagai and Oba) uses a static permittivity of 9.3 to 10.2 by axis.", "VASP then ran HSE06 on four of the defect's structures and on the perfect cell, with the atoms held. Those are the states that were stable in r²SCAN or might become so, and the hybrid hasn't tested any other charge. The valence-band top is the perfect cell's highest level, moved by r²SCAN's step from its k-point to the true top, and the gap of 2.2 eV is HSE06's by our DFT code. These values leave out spin–orbit coupling, which hardly changes the ground state's gap.", "Each charge's spin was chosen at a k-point that splits degenerate levels, and in PBEsol unless another came close there, so a higher one may be the true one. Only the nearest neighbours are listed, so longer bonds may be left out.", "The remaining notes are on the crystal's structure and ground state.", "The gap in r²SCAN is typically 20 to 30% too narrow, by our tests."], "caution": "Some of these results are doubtful; see the notes after them.", "values": {"host_band_gap_eV": 2.18, "stable_charges": [0, -1, -2], "further_charges_may_be_stable": true, "transition_levels": [{"charges": "0/-1", "above_valence_band_eV": 0.7, "below_conduction_band_eV": 1.48}, {"charges": "-1/-2", "above_valence_band_eV": 1.3, "below_conduction_band_eV": 0.88}]}, "structure": {"cell": {"a": 4.83, "c": 9.564}, "sites": [["Mg", "4a", 0, 0, 0], ["Sn", "4b", 0, 0, 0.5], ["N", "8d", 0.254, 0.25, 0.125]], "relaxed_in": "r²SCAN", "starting_structure": "a calculated one from the Open Quantum Materials Database"}, "ground_state": {"method": "r²SCAN", "program": "our DFT code", "energy_above_hull_meV_per_atom": 21, "magnetic_order": "none"}, "notes_on_the_results": {"notes": ["As the Fermi level rises through the gap, the defect's charge goes from 0 to −1, then −2. (0/−1) lies 0.70 eV above the valence-band top and 1.48 eV below the conduction-band bottom. (−1/−2) lies 1.30 eV above the valence-band top and 0.88 eV below the conduction-band bottom. No positive state was found to be stable in the gap.", "Counting from the valence-band top, the study from r²SCAN's energies, in the same gap, has (0/−1) not settled; (−1/−2) at 1.41 eV. That study's energy at a charge of −1 isn't plain r²SCAN's, whose self-interaction tends to spread a carrier. The trapped hole's energy is taken from its orbital, as calculated in the same structure without that carrier.", "At a charge of −2, it has 4 N at 2.08 Å, where Sn had 4 N at 2.07 Å. At a charge of −1, with one unpaired electron and 58% of the atoms' spin on one N, it has 4 N at 2.04 to 2.23 Å, where Sn had 4 N at 2.07 Å. At a charge of 0, with two unpaired electrons and 70% of the atoms' spin on three N, it has 4 N at 2.04 to 2.11 Å, where Sn had 4 N at 2.07 Å.", "At a charge of 0, HSE06 leaves a force of 0.7 eV/Å, net of any in the perfect cell, on an atom, so that state might gain up to some tenths of an eV by relaxing. With self-interaction taken out, the study in r²SCAN traps a hole 1.41 eV from the valence-band top, at a charge of −1. Methods can differ by half an eV or more on such a carrier, even on one structure.", "No run was made at a positive charge, since the search stops where PBEsol shows no level of the defect's own for more holes, so such a state isn't ruled out.", "The remaining notes are on the crystal's structure and ground state.", "The crystal lies 21 meV per atom above another structure of this formula, one from the Materials Project in space group Pna2_1."]}, "run_times": {"this_property": ["Our DFT code, HSE06 single point (8 atoms, 147 k-points): 7.6 min on 16 vCPUs (AMD EPYC).", "Our DFT code, r²SCAN single point with band energies (8 atoms, 6×6×6 k-mesh, bands at 4 k-points): 8 s on 4 vCPUs (AMD EPYC).", "Our DFT code, r²SCAN DFPT Γ-point phonons, permittivity and Born charges with their ground state (8 atoms, 200 k-points, further k-points of its own for the field's response): 28 s on 16 vCPUs (AMD EPYC).", "pydefect, finite-size charge corrections, 15 runs: 2 to 4 s each on 4 vCPUs, summing to 36 s.", "Its runs, timed or not, include those on the perfect crystal, and the semilocal search for the defect's structures."]}}